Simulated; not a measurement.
{"guest": "Ag", "face": "TiN(100)", "about": "Ag in place of Ti, from the face inwards. That bears on whether it gathers at the face of a growing film of TiN, or is buried in it.", "method": "Plane-wave PAW DFT in VASP 6.6.1, with its usual datasets at 450 eV. rev-vdW-DF2 made the structures, from the proposals of the learned potential PET-MAD. RPBE, BEEF-vdW and r²SCAN+rVV10 are single points on those, with all lengths scaled to each one's own lattice. The face is an ideal one, in a small cell with no other defect, and energies are electronic unless they say otherwise. The slab is Ti48N48, 10.6 Å thick with its lowest 32 atoms held, in a cell of 0.72 nm² by 24.1 Å. Its k-mesh is 3×3 for structures and 4×4 shifted for energies, which are extrapolated from a Gaussian smearing of 0.2 eV, and have a dipole correction. The slab's runs have no spin, and each state was tested for a magnet from one start in rev-vdW-DF2. Against rev-vdW-DF2's, lengths are +1.1% in RPBE, +0.6% in BEEF-vdW, +0.0% in r²SCAN+rVV10. The guest is counted from solid Ag, and the atom that it replaces from solid Ti, which needn't be in equilibrium with this compound.", "search": "One Ti atom was replaced in each of 3 of its planes. At each site, PET-MAD relaxed 32 starts up to 1.5 Å off the site, and DFT the lowest one or two that stayed within 2.4 Å of it and left the other atoms on theirs. Any structure in which whole planes of the film had slid was set aside, even if lower, since these values are for the unfaulted film. The guest may be lower between the atoms, on top of the face, or where a neighbour has filled the site, none of which is sought here, and nor is any barrier.", "known_errors": ["Our check against measurements, mostly quoted ones, had only lone atoms in pure metals, with no halogen and only two on a lattice site. It added the interstitials' zero-point energies. For the deepest H's energy against the enthalpy of solution in the bulk, in 14 cases (H), rev-vdW-DF2 was off by a mean 0.11 eV (24% of their mean size), and by 21% in the changes between them, which met our mark. The first figure is 42% in RPBE, 52% in BEEF-vdW and 23% in r²SCAN+rVV10. For the face's state against the deepest, beside the enthalpy of segregation, in 15 cases (C, S, Si and H), rev-vdW-DF2 was off by a mean 0.29 eV (23% of their mean size), and by 56% in the changes between them, which missed our mark. The first figure is 25% in RPBE, 25% in BEEF-vdW and 30% in r²SCAN+rVV10. Those on a lattice site were off by 0.70 eV (50%) and 0.75 eV (79%), against measurements that we had marked beforehand as weak.", "In random samples, the differences between a case's states and tops moved by a mean 0.01 eV (1% of their mean size) and at most 0.10 eV, in 174 cases, with two more k-points each way in rev-vdW-DF2. Lone atoms' formation energies then moved by a mean 0.01 eV (1% of their mean size) and at most 0.14 eV, in 171 cases. The Bader charges' grid wasn't tested.", "Our DFT code, a second code with its own datasets, differed on the energies between states and tops by a mean 0.02 eV (1% of their mean size) and at most 0.14 eV, in 122 cases, and in r²SCAN+rVV10 by a mean 0.02 eV (1% of their mean size) and at most 0.15 eV, in 122 cases. It didn't repeat the formation energies.", "On lattice sites, a larger slab moved those differences in rev-vdW-DF2 by a mean 0.11 eV (13% of their mean size) and at most 0.53 eV, in 18 cases, and the formation energies by a mean 0.09 eV (5% of their mean size) and at most 0.59 eV, in 20 cases.", "Between the atoms, a larger slab moved those differences in rev-vdW-DF2 by a mean 0.08 eV (4% of their mean size) and at most 0.37 eV, in 9 cases, and the formation energies by a mean 0.05 eV (4% of their mean size) and at most 0.20 eV, in 9 cases.", "With three times the starts, on the same potential, 1 of 119 states and 1 of 15 tops were new or over 0.05 eV lower."], "sites": [{"site_under_the_outermost_atoms_Å": 0.2, "the_guest_lies": "beside or over the vacancy, rather than in it", "formation_energy_eV": {"rev-vdW-DF2": 4.77, "RPBE": 4.32, "BEEF-vdW": 4.37, "r²SCAN+rVV10": 4.65, "range": "0.45 eV, 10% of their mean size", "signs": "agree"}, "energy_over_that_at_4.2_Å_eV": {"rev-vdW-DF2": -2.13, "RPBE": -2.21, "BEEF-vdW": -2.29, "r²SCAN+rVV10": -2.15, "range": "0.16 eV, 7% of their mean size", "signs": "agree"}, "in_rev-vdW-DF2": {"move_off_the_site_Å": 0.97, "height_over_the_clean_face's_outermost_atoms_Å": 0.8, "nearest_neighbours_Å": {"N": [2.37, 2.37, 2.37, 2.37]}, "bader_charge_e": 0.48, "largest_move_of_a_film_atom_Å": 0.11, "it_and_its_neighbours_Å": "Ag 0.00 0.00 0.80; N 0.00 -2.21 -0.04; N -2.21 0.00 -0.04; N 2.21 0.00 -0.04; N 0.00 2.21 -0.04"}}, {"site_under_the_outermost_atoms_Å": 2.2, "the_guest_lies": "in the site", "formation_energy_eV": {"rev-vdW-DF2": 6.51, "RPBE": 6.17, "BEEF-vdW": 6.3, "r²SCAN+rVV10": 6.45, "range": "0.34 eV, 5% of their mean size", "signs": "agree"}, "energy_over_that_at_4.2_Å_eV": {"signs": "agree"}, "in_rev-vdW-DF2": {"move_off_the_site_Å": 0.25, "height_over_the_clean_face's_outermost_atoms_Å": -1.95, "nearest_neighbours_Å": {"N": [2.23, 2.23, 2.23, 2.23, 2.31, 2.44], "Ti": [2.8, 2.8, 2.8, 2.8, 3.02, 3.02, 3.02, 3.02]}, "bader_charge_e": 0.44, "largest_move_of_a_film_atom_Å": 0.36, "it_and_its_neighbours_Å": "Ag 0.00 0.00 -1.95; N 2.22 0.00 -2.09; N 0.00 2.22 -2.09; N 0.00 -2.22 -2.09; N -2.22 0.00 -2.09; N 0.00 0.00 0.36; N 0.00 0.00 -4.38; Ti 0.00 2.12 -0.12; Ti 2.12 0.00 -0.12; Ti -2.12 0.00 -0.12; Ti 0.00 -2.12 -0.12; Ti 2.13 2.13 -2.18; Ti 2.13 -2.13 -2.18; Ti -2.13 2.13 -2.18; Ti -2.13 -2.13 -2.18"}}, {"site_under_the_outermost_atoms_Å": 4.2, "the_guest_lies": "in the site", "formation_energy_eV": {"rev-vdW-DF2": 6.91, "RPBE": 6.53, "BEEF-vdW": 6.66, "r²SCAN+rVV10": 6.8, "range": "0.38 eV, 6% of their mean size", "signs": "agree"}, "in_rev-vdW-DF2": {"move_off_the_site_Å": 0.07, "height_over_the_clean_face's_outermost_atoms_Å": -4.18, "nearest_neighbours_Å": {"N": [2.23, 2.23, 2.23, 2.23, 2.3, 2.33], "Ti": [2.95, 2.95, 2.95, 2.95, 2.99, 2.99, 2.99, 2.99]}, "bader_charge_e": 0.49, "largest_move_of_a_film_atom_Å": 0.26, "it_and_its_neighbours_Å": "Ag 0.00 0.00 -4.18; N 0.00 2.23 -4.29; N -2.23 0.00 -4.29; N 2.23 0.00 -4.29; N 0.00 -2.23 -4.29; N 0.00 0.00 -1.88; N 0.00 0.00 -6.51; Ti 0.00 2.14 -2.15; Ti -2.14 0.00 -2.15; Ti 2.14 0.00 -2.15; Ti 0.00 -2.14 -2.15; Ti -2.11 2.11 -4.23; Ti 2.11 2.11 -4.23; Ti -2.11 -2.11 -4.23; Ti 2.11 -2.11 -4.23"}}], "doubts": ["Some of these results are doubtful; see the notes after them."], "notes_on_the_results": {"doubts": ["The state at 2.2 Å may be a magnet, as its test with spin gave no usable energy."]}, "run_times": ["rev-vdW-DF2 single points on a crystal at several volumes in VASP, 3 runs (1 to 2 atoms): 347 to 539 s each on 16 vCPUs (AMD EPYC).", "RPBE single points on a crystal at several volumes in VASP, 3 runs (1 to 2 atoms): 27 to 63 s each on 16 vCPUs (AMD EPYC).", "BEEF-vdW single points on a crystal at several volumes in VASP, 3 runs (1 to 2 atoms): 399 to 542 s each on 16 vCPUs (AMD EPYC).", "r²SCAN+rVV10 single points on a crystal at several volumes in VASP, 3 runs (1 to 2 atoms): 118 to 160 s each on 16 vCPUs (AMD EPYC).", "a search with the learned potential PET-MAD, 4 runs (96 atoms): 50 to 119 s each on 16 vCPUs (AMD EPYC).", "rev-vdW-DF2 relaxation of a slab in VASP, with the learned potential PET-MAD choosing the steps, 5 runs (96 atoms): 1,378 to 4,215 s each on 16 vCPUs (AMD EPYC, Intel Xeon).", "rev-vdW-DF2 single point on a slab in VASP, with Bader's charges by critic2, 4 runs (96 atoms): 1,274 to 1,592 s each on 16 vCPUs (AMD EPYC, Intel Xeon).", "RPBE, BEEF-vdW and r²SCAN+rVV10 single points on a slab in VASP, 4 runs (96 atoms): 3,601 to 7,384 s each on 16 vCPUs (AMD EPYC).", "rev-vdW-DF2 test for spin in VASP, 4 runs (96 atoms): 10,497 to 23,330 s each on 16 vCPUs (AMD EPYC, Intel Xeon)."]}